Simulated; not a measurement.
{"formula": "Mg3Al2Si3O12", "space_group": "Ia-3d", "property": "an insulator's gap by GW with its levels iterated, and r²SCAN's screening held", "method": {"name": "evGW₀, starting from the crystal as relaxed in r²SCAN", "program": "VASP 6.6.1; our DFT code", "as_run": ["evGW₀, by VASP on top of our DFT code's G₀W₀, on the structure that r²SCAN relaxed in our DFT code, without spin–orbit coupling or phonons. The levels in G are iterated, while the orbitals and the screening stay r²SCAN's."], "by_quantity": ["band gap, least direct gap: evGW₀"], "in_general": "The quasiparticle levels are put back into the Green's function until they reproduce themselves, while the orbitals and the screening stay r²SCAN's. That suits s and p semiconductors, and fails where r²SCAN's bands are poor. Spin–orbit coupling and phonons are left out. On nine simple solids it missed measured gaps, with phonons' effect removed, by 0.1 eV on average and 0.4 at worst. Our DFT code calculates the first step and VASP the further cycles. Our own scripts extrapolate the first step in plane waves and k-points, add the cycles' change, and interpolate onto denser bands.", "caveats": ["Those differ slightly, which adds to the error of any difference between the runs, and can by itself fail a check."]}, "notes": ["evGW₀, by VASP on top of our DFT code's G₀W₀, on the structure that r²SCAN relaxed in our DFT code, without spin–orbit coupling or phonons. The levels in G are iterated, while the orbitals and the screening stay r²SCAN's."], "structure": {"cell": {"a": 11.449}, "sites": [["Mg", "24c", 0.125, 0, 0.25], ["Al", "16a", 0, 0, 0], ["Si", "24d", 0.375, 0, 0.25], ["O", "96h", 0.033, 0.5506, 0.3467]], "relaxed_in": "r²SCAN", "starting_structure": "a measured one from the Crystallography Open Database"}, "values": {"band_gap_by_evGW₀_in_eV": 8.97, "least_direct_gap_by_evGW₀_in_eV": 9.03}, "notes_on_the_results": {"notes": ["Band gap by evGW₀: 8.97 eV, indirect, from H to Γ. The least direct gap is 9.03 eV, at Γ. Other k-points, in another valley or along a flat band, lie so near an edge in energy that whether the gap is direct is too close to tell. Taken at face value, the valence band is 0.03 eV lower at a point near k = (0.5, 0.1, 0) than at H. Here k is in the reciprocal axes of the conventional cell.", "Between the two edge states r²SCAN gives a gap of 6.04 eV, one step of GW from it gives 8.65 and evGW₀ gives 8.97.", "One step keeps only the share Z of the correction, 0.82 at the top and 0.87 at the bottom, and iterating the levels restores part of the rest.", "Convergence: the first step is our DFT code's, extrapolated in its k-mesh and basis, with a remainder that is fitted to higher cutoffs in small cells. What the cycles add to it is VASP's, on 2 k-points with the screening cut off at 100 eV. The numerical error is about ±0.11 eV, its largest part from the first step's extrapolations."], "on_the_method": {"caveats": ["The numerical error is about ±0.11 eV, its largest part from the first step's extrapolations."], "uncertainty_of_the_calculation": {"band gap": "0.11 eV"}}}, "run_times": {"this_calculation": ["Our DFT code, G₀W₀@r²SCAN quasiparticle energies with their ground state, 2 runs (80 atoms, 1,944 bands, 100 eV screening cutoff): 58 s (2 k-points) and 1.7 min (2×2×2 k-mesh) on 16 vCPUs (Intel Xeon).", "Our DFT code, G₀W₀@r²SCAN quasiparticle energies with their ground state (80 atoms, 1 k-point, 1,944 bands, 100 eV screening cutoff): 36 s on 4 vCPUs (AMD EPYC).", "Our DFT code, G₀W₀@r²SCAN quasiparticle energies with their ground state (80 atoms, 1 k-point, 2,105 bands, 105 eV screening cutoff): 3.8 min on 16 vCPUs (AMD EPYC).", "Our DFT code, G₀W₀@r²SCAN quasiparticle energies with their ground state, 2 runs (80 atoms, 1 k-point): 5.2 min (3,883 bands, 165 eV screening cutoff) and 81 min (7,415 bands, 260 eV screening cutoff) on 60 vCPUs (AMD EPYC)."]}}